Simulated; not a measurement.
{"property": "hyperfine couplings of a paramagnetic defect, as ESR and ENDOR would see them", "host": "diamond", "formula": "C", "defect": "Mg on a site of C next to a vacancy of C", "symbol": "Mg_C–v_C", "charge": 1, "spin_S": "3/2", "method": "Every coupling is calculated by DFT, and not measured, in the plane-wave PAW program VASP 6.6.1 (a patched build), with the tensors as in Szász, Hornos, Marsman and Gali (Phys. Rev. B 88, 075202). Each is under its method's name: the screened hybrid HSE06; DD-PBE0, an unscreened hybrid with a share of 1/ε∞ = 0.173 of exact exchange (with ε∞ from r²SCAN in our DFT code); the meta-GGA r²SCAN; or the GGA PBEsol. With less exact exchange a trapped carrier tends to spread further. The cell has 216 sites, on r²SCAN's lattice from our DFT code, with the Γ point alone, a cutoff of 405 eV and the PAW files C and Mg_pv. The starting structure and the spin came from an earlier search over sites, shapes and spins, in r²SCAN and HSE06 in our DFT code. HSE06 relaxed it at that spin, aiming at forces under 0.05 eV/Å. Each method was then made self-consistent at that one structure and spin, from HSE06's orbitals. The contact term includes VASP's perturbative term for the core's polarisation at C, which VASP finds with a GGA's potential in every method. It leaves out the frozen core's polarisation at Mg. The calculation is scalar-relativistic, with no spin–orbit coupling, and so has no g shift and no orbital term. It has no vibrations either. Nuclear spins, moments and abundances are from EasySpin's table, after Stone (IAEA INDC(NDS)-0658 and 0650).", "lab_check": "For nuclei other than transition-metal guests' own, the method passed its check against 73 measured couplings of 45 centres: HSE06's median error in a coupling's size was 7%, with 65 within 30%. DD-PBE0's was 7%, r²SCAN's 10% and PBEsol's 19%. HSE06's median error in 16 measured quadrupole couplings' sizes was 8%, and 58 of 71 centres had the point group of their source's model. Signs weren't checked, and many of the measured values were read from abstracts or from others' tables. Another 8 measured centres have no finished calculation.", "known_error": "In tests in HSE06 on a few centres, the largest coupling of the atom with the most spin changed by up to 7% in a cell twice as large (5 centres, in SiC, AlN, Si₃N₄ and HfO₂), by up to 3% with a higher cutoff and finer grids (9 centres), and by under 1% when relaxed further (10). In the first two of those tests, weaker couplings changed by up to 11% and 6%. All of those were at the Γ point. For five more centres in smaller cells of InGaZnO₄, In₂O₃ and ZnO, three of them at a mean-value point, the higher cutoff and finer grids changed none by over 4%. In narrower gaps the spin reaches further, and the errors are larger: for Se⁺ in Si, in PBEsol, 512 sites on a mesh changed the nearest Si's coupling by about 20%, and a weaker one by over a factor of two. Each PAW file was tested on a few small radicals or free ions, against all-electron X2C in PySCF in the same functional, with the coupling's operator by our own code. Each isotope below has VASP's error in a for the worst test with s-like spin, and for the worst with pure p or d spin, whose a comes from polarisation alone, where there was such a test. Those errors are percentages of the all-electron HSE06 value, and a positive one lies on the side away from zero. With p or d spin, much of r²SCAN's and PBEsol's difference from HSE06 in a is this error in the core's treatment, so b and the atoms' spins compare the functionals more fairly. The field gradients weren't tested in that way. Quadrupole couplings of B, Zn, Ga, Ge and In may be somewhat off. Searching 61 defects again, with three times the random moves, found a lower state at 7 of their 183 stable charges (4%).", "definitions": "Couplings are for H = S·A·I, with the state's whole spin S, and include the sign of the isotope's magnetic moment. The isotropic part a is the contact term. The axial part b is half of the dipolar principal value of largest size, so an axial tensor has a + 2b along its axis and a − b across it. At g = 2, 28.0 MHz splits a line by 1 mT. Vzz is the electric field gradient's principal value of largest size, and η is |Vxx − Vyy|/|Vzz|. In the methods other than HSE06, b and Vzz are from the principal values whose axes lie nearest to HSE06's. An atom's spin is the net spin, in electrons, of all the space that is nearer to it than to any other atom, so a vacancy's is shared among its neighbours. The parts by angular momentum are those within its PAW sphere, which misses much of a diffuse orbital and can take in some of a neighbour's. Places are in Å from the defect's middle. They and the axes are in the Cartesian frame of the primitive cell below. A small v is a vacancy.", "notes": ["The search's lowest state has opposed spins, whose couplings one determinant can't give, so the state with those spins parallel is given by our choice.", "Another state, with Sz = 1/2, was relaxed too, and in HSE06 lies 0.10 eV below this one, which is too close to tell which is the ground state. That one has opposed spins, and so is a mixture of spin states, whose own energies usually lie further apart.", "In PBEsol a level is partly filled, or a filled one lies above an empty one, so there the state isn't a gapped ground state at this spin.", "A list of an atom's neighbours stops at twelve, so more can lie within its range of lengths."], "structure_in_HSE06": {"in_words": "One Mg lies about midway between a 4-fold site of C and a 4-fold site of C, both empty, with 12 C at 2.09 to 2.65 Å.", "atoms_as_element_x_y_z_spin": ["Mg 0.00 0.00 0.00 0.15", "C 1.42 0.52 1.44 0.30", "C -0.52 -1.42 1.44 0.30", "C 0.52 1.42 -1.45 0.30", "C -1.42 -0.52 -1.45 0.30", "C 1.44 -1.44 -0.54 0.50", "C -1.44 1.44 0.54 0.50"]}, "spin_on_all_atoms_by_element": {"HSE06": {"C": 2.85, "Mg": 0.15}, "DD-PBE0": {"C": 2.84, "Mg": 0.15}, "r²SCAN": {"C": 2.86, "Mg": 0.14}, "PBEsol": {"C": 2.84, "Mg": 0.16}}, "isotopes": {"²⁵Mg": {"I": "5/2", "γ/2π_MHz/T": -2.608, "Q_barn": 0.199, "natural_abundance_percent": 10.0, "tests_on_radicals": {"with s-like spin": {"all_electron_a_in_HSE06_MHz": -177, "VASP's_error_percent": {"HSE06": 0, "r²SCAN": -6, "PBEsol": 0}}, "VASP's_error_in_b_in_HSE06_percent": 1}}, "¹³C": {"I": "1/2", "γ/2π_MHz/T": 10.708, "natural_abundance_percent": 1.07, "tests_on_radicals": {"with s-like spin": {"all_electron_a_in_HSE06_MHz": 288, "VASP's_error_percent": {"HSE06": 1, "r²SCAN": 9, "PBEsol": 5}}, "with pure p spin": {"all_electron_a_in_HSE06_MHz": 83.2, "VASP's_error_percent": {"HSE06": 5, "r²SCAN": 40, "PBEsol": 19}}, "VASP's_error_in_b_in_HSE06_percent": 3}}}, "about_the_shells": "No symmetry was imposed on the runs. The approximate point group has those of the crystal's operations that keep the nearby atoms within 0.07 Å (0.2 Å in a flexible network, if its bonds match), and the main spins and their couplings within 15%, in HSE06 or on a mesh if one was run. Spins and tensors are averaged over it, since the supercell and its k-point often have less symmetry than the defect. Where they split like nuclei by more than that, the group found is too low. A shell is the nuclei of one element that lie about as far from the defect's middle and whose principal values match within about 5% of the largest, by symmetry or by chance. Its values are their mean, and its place, neighbours and axis are those of one of them. Only the defect's own atoms, those with the most spin and the most strongly coupled are given, and none that lies nearly as close to the defect's image in the next cell. The values are for one frozen structure, whose spin can be gathered on fewer atoms than ESR finds. A real centre that hops or tunnels between like distortions shows their average, and one on another of the host's sites may differ.", "approximate_point_group": "C2h", "shells": [{"nucleus": "²⁵Mg", "count": 1, "role": "the defect's own", "place_Å": "0.00 0.00 0.00", "from_the_nearest_atom_with_the_most_spin_Å": 2.1, "neighbours": "6 C at 2.09 to 2.10 Å", "spin_on_each_atom": {"HSE06": 0.154, "DD-PBE0": 0.155, "r²SCAN": 0.141, "PBEsol": 0.158}, "spin_in_its_sphere_in_HSE06": {"s": -0.011, "p": 0.056, "d": 0.029}, "isotropic_a_MHz": {"HSE06": 9.9, "DD-PBE0": 8.5, "r²SCAN": 7.92, "PBEsol": 3.78}, "axial_b_MHz": {"HSE06": 1.83, "DD-PBE0": 1.77, "r²SCAN": 1.77, "PBEsol": 1.64}, "principal_values_in_HSE06_MHz": [13.6, 8.25, 7.89], "axis_of_b_in_HSE06": "0.50 -0.50 0.70", "quadrupole_coupling_eQVzz/h_MHz": {"HSE06": -26.7, "DD-PBE0": -26.0, "r²SCAN": -27.1, "PBEsol": -23.9}, "η_in_HSE06": 0.02}, {"nucleus": "¹³C", "count": 2, "role": "the one with the most spin in HSE06", "place_Å": "-1.44 1.44 0.54", "neighbours": "3 C at 1.49 to 1.51 Å and 1 Mg at 2.10 Å", "spin_on_each_atom": {"HSE06": 0.505, "DD-PBE0": 0.49, "r²SCAN": 0.496, "PBEsol": 0.442}, "spin_in_its_sphere_in_HSE06": {"s": 0.029, "p": 0.309}, "isotropic_a_MHz": {"HSE06": 45.1, "DD-PBE0": 41.7, "r²SCAN": 52.8, "PBEsol": 33.3}, "core's_part_of_a_in_HSE06_MHz": -21.8, "axial_b_MHz": {"HSE06": 19.2, "DD-PBE0": 18.7, "r²SCAN": 19.5, "PBEsol": 16.7}, "principal_values_in_HSE06_MHz": [83.5, 26.2, 25.6], "axis_of_b_in_HSE06": "-0.57 0.57 0.60"}, {"nucleus": "¹³C", "count": 4, "place_Å": "-1.42 -0.52 -1.45", "from_the_nearest_atom_with_the_most_spin_Å": 2.79, "neighbours": "3 C at 1.48 to 1.52 Å and 1 Mg at 2.10 Å", "spin_on_each_atom": {"HSE06": 0.295, "DD-PBE0": 0.287, "r²SCAN": 0.298, "PBEsol": 0.259}, "spin_in_its_sphere_in_HSE06": {"s": 0.019, "p": 0.181}, "isotropic_a_MHz": {"HSE06": 31.4, "DD-PBE0": 29.1, "r²SCAN": 36.6, "PBEsol": 23.1}, "core's_part_of_a_in_HSE06_MHz": -12.7, "axial_b_MHz": {"HSE06": 11.3, "DD-PBE0": 11.0, "r²SCAN": 11.8, "PBEsol": 9.76}, "principal_values_in_HSE06_MHz": [54.0, 20.3, 20.0], "axis_of_b_in_HSE06": "0.55 0.59 0.59"}, {"nucleus": "¹³C", "count": 4, "place_Å": "-3.13 1.34 2.24", "from_the_nearest_atom_with_the_most_spin_Å": 2.41, "neighbours": "4 C at 1.53 to 1.54 Å", "spin_on_each_atom": {"HSE06": 0.037, "DD-PBE0": 0.036, "r²SCAN": 0.038, "PBEsol": 0.036}, "spin_in_its_sphere_in_HSE06": {"s": 0.004, "p": 0.024}, "isotropic_a_MHz": {"HSE06": 8.57, "DD-PBE0": 8.27, "r²SCAN": 9.52, "PBEsol": 7.47}, "core's_part_of_a_in_HSE06_MHz": -1.6, "axial_b_MHz": {"HSE06": 1.79, "DD-PBE0": 1.78, "r²SCAN": 1.88, "PBEsol": 1.72}, "principal_values_in_HSE06_MHz": [12.1, 6.81, 6.75], "axis_of_b_in_HSE06": "0.63 -0.48 -0.61"}, {"nucleus": "¹³C", "count": 2, "place_Å": "3.13 -3.13 -0.45", "from_the_nearest_atom_with_the_most_spin_Å": 2.4, "neighbours": "4 C at 1.53 to 1.55 Å", "spin_on_each_atom": {"HSE06": 0.034, "DD-PBE0": 0.034, "r²SCAN": 0.036, "PBEsol": 0.034}, "spin_in_its_sphere_in_HSE06": {"s": 0.004, "p": 0.023}, "isotropic_a_MHz": {"HSE06": 8.34, "DD-PBE0": 8.07, "r²SCAN": 9.38, "PBEsol": 7.37}, "core's_part_of_a_in_HSE06_MHz": -1.52, "axial_b_MHz": {"HSE06": 1.6, "DD-PBE0": 1.6, "r²SCAN": 1.68, "PBEsol": 1.57}, "principal_values_in_HSE06_MHz": [11.5, 6.82, 6.66], "axis_of_b_in_HSE06": "0.61 -0.61 -0.51"}, {"nucleus": "¹³C", "count": 8, "place_Å": "-3.13 -2.24 -1.34", "from_the_nearest_atom_with_the_most_spin_Å": 4.46, "neighbours": "4 C at 1.54 to 1.56 Å", "spin_on_each_atom": {"HSE06": 0.018, "DD-PBE0": 0.019, "r²SCAN": 0.02, "PBEsol": 0.02}, "spin_in_its_sphere_in_HSE06": {"s": 0.003, "p": 0.011}, "isotropic_a_MHz": {"HSE06": 5.4, "DD-PBE0": 5.22, "r²SCAN": 6.03, "PBEsol": 4.69}, "core's_part_of_a_in_HSE06_MHz": -0.71, "axial_b_MHz": {"HSE06": 0.89, "DD-PBE0": 0.91, "r²SCAN": 0.98, "PBEsol": 0.93}, "principal_values_in_HSE06_MHz": [7.18, 4.56, 4.47], "axis_of_b_in_HSE06": "0.62 0.56 0.55"}, {"nucleus": "¹³C", "count": 2, "place_Å": "2.23 -2.23 0.44", "from_the_nearest_atom_with_the_most_spin_Å": 1.49, "neighbours": "4 C at 1.49 to 1.55 Å", "spin_on_each_atom": {"HSE06": -0.004, "DD-PBE0": -0.002, "r²SCAN": -0.006, "PBEsol": 0.004}, "spin_in_its_sphere_in_HSE06": {"s": -0.003, "p": -0.009}, "isotropic_a_MHz": {"HSE06": -6.02, "DD-PBE0": -5.48, "r²SCAN": -5.94, "PBEsol": -4.21}, "core's_part_of_a_in_HSE06_MHz": 0.55, "axial_b_MHz": {"HSE06": 0.56, "DD-PBE0": 0.57, "r²SCAN": 0.58, "PBEsol": 0.6}, "principal_values_in_HSE06_MHz": [-6.84, -6.3, -4.91], "axis_of_b_in_HSE06": "0.70 -0.70 -0.11"}, {"nucleus": "¹³C", "count": 4, "place_Å": "-3.13 -0.45 -3.13", "from_the_nearest_atom_with_the_most_spin_Å": 4.46, "neighbours": "4 C at 1.53 to 1.56 Å", "spin_on_each_atom": {"HSE06": 0.017, "DD-PBE0": 0.018, "r²SCAN": 0.019, "PBEsol": 0.019}, "spin_in_its_sphere_in_HSE06": {"s": 0.002, "p": 0.011}, "isotropic_a_MHz": {"HSE06": 5.06, "DD-PBE0": 4.89, "r²SCAN": 5.72, "PBEsol": 4.4}, "core's_part_of_a_in_HSE06_MHz": -0.7, "axial_b_MHz": {"HSE06": 0.79, "DD-PBE0": 0.81, "r²SCAN": 0.87, "PBEsol": 0.85}, "principal_values_in_HSE06_MHz": [6.63, 4.31, 4.23], "axis_of_b_in_HSE06": "0.56 0.50 0.66"}], "zero_field_splitting": {"about": "It's for H = D(Sz² − S(S+1)/3) + E(Sx² − Sy²), and has only the electrons' magnetic dipole interaction, in one spin-polarised determinant. That leaves out spin–orbit coupling, which matters beside heavier atoms, or where two spins share one atom or a diatomic. It isn't corrected for spin contamination, which can change it by tens of per cent. A D or an E under about 150 MHz can be wholly the supercell's, and where E is near D/3, D's sign means little. Unless symmetry makes it zero, a small E beside a large D is rough, and is given only as a bound. It missed its check against 8 measured centres in diamond, SiC and h-BN: HSE06's median error in D's size was 42%, with 6 too large, and PBEsol's was 23%.", "D_MHz": {"HSE06": -799, "DD-PBE0": -744, "r²SCAN": -766, "PBEsol": -630}, "size_of_E_MHz": {"HSE06": 70, "DD-PBE0": 75, "r²SCAN": 74, "PBEsol": 100}, "axis_in_HSE06": "0.61 -0.61 -0.52"}, "agreement_between_methods": {"about": "Each is against HSE06. The overlap is 1 − Σ|s − s′|/Σ(|s| + |s′|) over all atoms, and is 1 where their spins are the same. The counts and the mean are over the shells above that have a principal value of 5 MHz or more in HSE06, and the mean is of the changes' sizes, in the principal value whose axis lies nearest to that of HSE06's largest.", "DD-PBE0": {"overlap_of_the_atoms'_spins": 0.98, "shells_with_the_same_sign_of_a": "8 of 8", "same_strongest_shell": true, "mean_change_in_the_largest_principal_value_percent": 5}, "r²SCAN": {"overlap_of_the_atoms'_spins": 0.98, "shells_with_the_same_sign_of_a": "8 of 8", "same_strongest_shell": true, "mean_change_in_the_largest_principal_value_percent": 10}, "PBEsol": {"overlap_of_the_atoms'_spins": 0.91, "shells_with_the_same_sign_of_a": "8 of 8", "same_strongest_shell": true, "mean_change_in_the_largest_principal_value_percent": 19}}, "host_crystal": {"space_group": "Fd-3m", "primitive_cell_Å": ["0.0000 1.7799 -1.7799", "-1.7799 -1.7799 0.0000", "0.0000 1.7799 1.7799"], "supercell_matrix": [[-3, 0, 3], [-3, 0, -3], [-3, -6, -3]], "nearest_image_Å": 10.7}, "run_times": ["a rough start in PBEsol or PBEsol+U, an HSE06 relaxation, and the couplings in HSE06 and then in the three other methods, in VASP (215 atoms): 2,551 s on 16 vCPUs (AMD EPYC).", "a rough start in PBEsol or PBEsol+U and an HSE06 relaxation of the other state, in VASP (215 atoms): 1,623 s on 16 vCPUs (Intel Xeon)."]}